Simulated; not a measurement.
{"formula": "Y5As4P", "space_group": "I4/m", "property": "electron–phonon coupling and superconductivity", "method": {"name": "Harmonic phonons and their coupling to the electrons by linear response in r²SCAN, without spin–orbit coupling, and then the isotropic Eliashberg equations, with an assumed μ* of 0.13, the conventional value (arXiv:cond-mat/9604124), which we take at the phonons' root mean square energy", "program": "dft", "known_error": "In our tests on 39 superconductors it gave 0.3 to 5.5 times the measured transition temperature, and typically 1.3 times, on 20 its λ was typically 1.5 times the value inferred from experiment, and a few metals that hardly superconduct, or don't, got transitions of up to 12 K."}, "notes": ["The mesh of phonons stands for a supercell 12 Å wide. The electrons' smearing of 0.4 eV, with which the phonons were calculated, can hide a weak charge-density wave. For the sums over the Fermi surface, the phonons and their coupling were interpolated onto a much denser mesh.", "A transition temperature of zero means that none was found down to 0.1 K."], "caution": "Some of these results are doubtful; see the notes after them.", "values": {"electron_phonon_coupling_lambda": 0.1, "lambda_by_the_element_that_moves": {"Y": 0.04, "As": 0.05, "P": 0.01}, "three_lowest_branches_share_of_lambda_percent": 5, "most_strongly_coupled_share_of_the_zone_that_gives_half_of_lambda_percent": 13, "superconducting_temperature_K": 0.0, "superconducting_temperature_at_other_mu_star_K": {"0.10": 0, "0.16": 0}, "superconducting_temperature_anisotropic_K": 0.0, "sommerfeld_coefficient_with_phonon_enhancement_mJ_per_K2_per_mol_of_formula_units": 1.9, "states_of_both_spins_at_fermi_level_per_eV_per_atom": 0.07, "plasma_energy_eV": 1.7, "root_mean_square_fermi_speed_1e6_m_per_s": 0.61, "coupling_weighted_logarithmic_mean_phonon_energy_meV": 21, "coupling_weighted_root_mean_square_phonon_energy_meV": 24, "lambda_times_mean_square_phonon_energy_meV2": 54, "phonon_energy_below_which_half_of_lambda_lies_meV": 23, "highest_phonon_energy_meV": 34}, "structure": {"cell": {"a": 9.164, "c": 5.798}, "sites": [["Y", "2a", 0, 0, 0], ["Y", "8h", 0.2037, 0.4013, 0], ["As", "8h", 0.0991, 0.7, 0], ["P", "2b", 0, 0, 0.5]], "relaxed_in": "r²SCAN", "starting_structure": "a calculated one from the Alexandria database"}, "ground_state": {"method": "r²SCAN", "program": "dft", "energy_above_hull_meV_per_atom": 3, "magnetic_order": "none"}, "notes_on_the_results": {"notes": ["With an eighth of the points on the mesh for the Fermi surface, λ comes out 2% lower. The full mesh's density of states is within 3% of the converged one. The phonons' own mesh wasn't refined."]}, "run_times": {"this_property": ["r²SCAN single point, 2 runs (10 atoms): 7 s (45 k-points) and 20 s (360 k-points) on 4 vCPUs (Intel Xeon).", "r²SCAN relaxation (10 atoms, 160 k-points, 2 steps): 12 s on 16 vCPUs (Intel Xeon).", "r²SCAN DFPT electron–phonon coupling with its ground state, Boltzmann resistivity and Eliashberg equations (10 atoms, 6×6×6 k-mesh, 2×2×2 q-mesh, 14×14×14 fine k- and q-mesh): 49 min on 60 vCPUs (Intel Xeon).", "Together these used 49 vCPU-hours."]}}